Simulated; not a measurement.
{"material": "amorphous Si₅₁B₃₇P₁₂ oxide", "nominal_atomic_percent": {"B": 12.87, "O": 65.22, "P": 4.17, "Si": 17.74}, "how_its_cells_were_made": "The learned potential PET-MAD-S 1.6 cooled 6 melts of about 100 atoms (starting temperature 4200 to 4500 K) at 120 K/ps, with its pressure corrected to DFT's, to 45% of their starting temperature, and then to 300 K in a few ps. VASP, in r²SCAN+rVV10 without spin, then relaxed each glass's atoms and volume at 0 K. Springs kept the hot anions from pairing. So fast a quench leaves more disorder than a real glass has, and the composition may really crystallise or unmix.", "cell": "Number 3 of 6. One cell's values scatter about the glass's.", "atoms_in_the_cell": {"B": 13, "O": 66, "P": 5, "Si": 17}, "structure": {"method": "A learned potential's quench, last relaxed in r²SCAN+rVV10 by our DFT code.", "cubic_cell_side_angstrom": 11.305, "positions_angstrom": {"B": [[11.26, 2.0, 4.6], [9.02, 0.84, 10.06], [7.33, 5.15, 1.67], [11.07, 7.95, 1.15], [1.78, 0.28, 1.59], [4.67, 8.11, 5.98], [0.44, 8.68, 10.05], [9.57, 4.66, 8.79], [1.86, 8.93, 2.0], [0.98, 7.32, 8.08], [1.72, 5.92, 6.16], [5.63, 0.0, 3.88], [10.64, 3.65, 10.88]], "O": [[9.65, 6.28, 8.82], [1.62, 3.56, 1.85], [10.23, 0.96, 10.62], [5.81, 11.19, 2.52], [7.6, 10.43, 7.0], [11.05, 2.5, 3.34], [5.11, 0.14, 6.79], [9.43, 6.84, 4.04], [6.28, 5.73, 9.55], [3.57, 8.85, 5.55], [5.66, 8.79, 6.62], [0.3, 9.92, 9.41], [10.55, 4.14, 7.9], [4.22, 3.07, 2.0], [1.89, 6.63, 7.42], [0.26, 0.66, 4.71], [6.09, 3.15, 9.1], [5.71, 0.59, 9.65], [11.03, 5.13, 2.85], [8.25, 4.39, 8.32], [0.48, 10.95, 7.14], [6.52, 4.0, 1.92], [8.02, 1.75, 10.34], [11.16, 2.76, 5.73], [0.44, 3.01, 10.34], [1.9, 7.01, 5.01], [9.75, 4.35, 10.17], [6.31, 10.46, 4.7], [10.0, 7.13, 1.38], [2.65, 0.33, 5.73], [9.03, 8.65, 8.43], [11.14, 8.57, 11.23], [7.11, 5.94, 4.95], [0.42, 5.41, 5.91], [5.97, 4.91, 7.13], [8.47, 5.19, 2.33], [0.68, 8.13, 2.11], [2.72, 4.91, 6.09], [4.41, 9.77, 10.63], [2.53, 1.09, 2.43], [1.22, 0.85, 9.15], [5.26, 8.93, 1.64], [4.78, 0.96, 4.34], [8.82, 7.11, 6.55], [11.09, 7.75, 7.4], [2.7, 8.66, 3.27], [1.55, 10.32, 1.92], [2.69, 8.49, 0.9], [4.94, 4.41, 4.78], [6.69, 10.54, 0.35], [2.61, 10.15, 8.3], [5.77, 2.31, 0.26], [3.95, 2.52, 6.33], [4.76, 6.81, 5.71], [7.67, 9.35, 2.39], [6.7, 9.48, 9.28], [1.23, 9.47, 5.12], [10.43, 3.5, 0.94], [2.73, 3.09, 4.14], [6.88, 6.09, 0.79], [1.08, 7.65, 9.41], [8.79, 11.11, 9.21], [1.29, 0.87, 0.45], [9.31, 4.65, 5.59], [4.69, 7.22, 11.06], [4.82, 4.63, 0.17]], "P": [[6.48, 9.93, 1.79], [1.28, 10.73, 8.49], [5.32, 3.51, 1.09], [2.31, 8.42, 4.71], [9.65, 7.39, 7.81]], "Si": [[6.45, 1.95, 10.08], [1.17, 11.04, 5.65], [9.78, 6.14, 2.63], [5.69, 6.0, 11.0], [4.18, 8.6, 0.43], [0.48, 1.41, 10.5], [5.73, 5.52, 5.66], [4.1, 0.99, 5.84], [5.82, 10.41, 10.27], [10.73, 4.23, 6.31], [3.54, 3.78, 5.37], [2.72, 2.67, 2.6], [8.03, 9.93, 8.47], [6.15, 10.3, 6.3], [0.04, 3.67, 2.26], [6.7, 4.55, 8.51], [8.69, 6.09, 5.25]]}}, "density": {"method": "The volume that VASP's r²SCAN+rVV10 gave after the learned potential's quench.", "known_error": "It was 4% from the measured density (root mean square) in 45 oxide glasses and dense films.", "g_per_cm3": 2.1}, "thermal_conductivity": {"method": "Calculated by the harmonic theory of Allen and Feldman, in r²SCAN+rVV10 without spin, by our plane-wave PAW DFT code. That relaxed the cell's atoms again at its volume, to 0.003 eV/Å, and found its force constants by perturbation theory, at 500 eV and Γ. They were interpolated to 4×4×4 wavevectors, with the long-ranged forces of the Born charges. A mode's diffusivity sums its couplings to the others by the heat flux, and we gave that sum's delta function a Gaussian's standard deviation of 1.7 meV, which is four spacings of the lower half of the modes. The modes have Bose–Einstein statistics, and the structure is frozen at every temperature. Anharmonicity, the long free paths of sound waves, any electrons' heat and a film's interfaces are left out.", "known_error": "It usually reads low, and it failed its check on films. For about 55 bulk oxide glasses at room temperature, it gave a median 0.8 of the measured value, and 0.65 to 1.1 for eight in ten. About a quarter of those were measured as diffusivities, which we multiplied by our own heat capacities. For 19 oxide and nitride films the median was 0.8 too, but that range was 0.5 to 1.6, and it predicted the changes between one laboratory's films no better than assuming none. In–Zn and In–Ga–Zn oxides read 0.45 to 0.75, and no oxide of Hf or Zr could be checked. Other temperatures are nearly unchecked, and the cold values can be much lower still, as Si₃N₄'s was at 100 K.", "cautions": ["Some of these results are doubtful; see the notes after them."], "at_300_k_w_per_m_k": 0.768, "along_x_y_and_z_at_300_k_w_per_m_k": [0.671, 0.812, 0.821], "by_temperature_w_per_m_k": {"100 K": 0.39, "150 K": 0.531, "200 K": 0.632, "250 K": 0.709, "300 K": 0.768, "400 K": 0.854, "500 K": 0.91, "600 K": 0.949}, "notes_on_the_results": {"cautions": ["In this cell, some interpolated modes away from Γ are imaginary, and are left out."]}}, "dielectric_response": {"method": "Perturbation theory in r²SCAN+rVV10 by our DFT code, on a shifted 2×2×2 mesh, with the ions' part from the harmonic modes at Γ. One soft mode can dominate that part in a cell.", "known_error": "These weren't themselves checked against measurements. In 356 oxide cells both constants were a median 2% above those of a method in VASP, whose static constant erred by about 25% against measured oxides. That one was 1.6 to 1.8 times too high for five of nine films with much La or Zr, and only 0.4 to 0.6 of the four highest measured constants, those of Nb₂O₅, SrTa₂O₆, LaLuO₃ and a bismuth borate.", "electronic_dielectric_constant": 2.13, "static_dielectric_constant": 3.83, "mean_born_charges_e": {"B": 2.37, "O": -1.57, "P": 3.44, "Si": 3.26}}, "run_times": ["r²SCAN+rVV10 relaxation, perturbation theory with a field and Allen–Feldman sums in our DFT code (101 atoms): 414 s on 16 vCPUs (AMD EPYC)."]}